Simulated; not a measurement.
{"formula": "InSb", "space_group": "F-43m", "property": "a dopant's or impurity's charge states, levels and formation energy", "of": {"defect": "Sn on In's site"}, "series": ["Guests on In's site in InSb (F-43m)", "Sn on In's site in different crystals"], "results": {"r²SCAN+rVV10": {"method": {"name": "r²SCAN+rVV10 supercell at one k-point, searched from several starting structures in PBEsol, corrected for its size, and set against HSE06's band edges, with the energies of the states that are stable or nearly so from a larger supercell of 128 atoms at four k-points", "program": "VASP 6.6.1 for the supercells and the alignment of the band edges, and our DFT code for the host's permittivities, gap in HSE06 and competing phases, with our own scripts for the search, the relaxations and the size correction", "known_error": "As it's run here, 16 levels of single donors were 0.12 eV from measured ones on average, or 39% of their mean depth. It gave no value for 4 more, which may be the harder ones. For impurities of all sorts it missed our pass mark in Ge, since it lacked over a fifth of the levels and it often mistook the change from one guest to another: 29 levels were 24% of the gap off on average, and mostly too high. The tests of the method as it's run here weren't blind: the calculation, and our rules for which values count, were refined after results on those cases had been seen, though nothing was fitted to them. With earlier builds and no larger supercell, a blind test missed our pass mark on 20 donors, whose depths were 0.15 eV from measured ones on average (75% of the mean depth). Formation energies were checked only for 8 interstitial 3d metals in Si, and were 0.43 eV (16%) from measured ones on average, and mostly too low.", "formation_energies": "They are VASP's, all lowered by 0.01 eV, which is our DFT code's difference from it on single points at a charge of +1, each with its own elements. That is because VASP's PAW files here are lighter."}, "values": {"host_band_gap_in_HSE06_eV": 0.36, "stable_charges": [1, 0], "transition_levels": [{"charges": "+1/0", "rests_on": "a hydrogen-like model with r²SCAN's band mass", "above_valence_band_eV": 0.36, "below_conduction_band_eV": 0.0, "kind": "shallow donor"}], "formation_energy_with_fermi_level_at_valence_band_top_eV": {"+1": -0.22, "0": 0.14}, "formation_energy_with_fermi_level_in_mid_gap_eV": -0.04, "growth_for_these_energies": {"favours_the_defect": "most", "chemical_potentials_from_elements_at_0_K_eV": {"Sn": -0.01, "In": -0.41}, "in_equilibrium_with": ["elemental Sb", "solid Sn₄Sb₃ (structure by analogy)"]}}, "bader_charges": {"method": "Bader's partition of r²SCAN+rVV10's density in our DFT code, on VASP's structures and spins, in units of e. They are usually much smaller than formal charges.", "by_the_cell's_charge": {"+1": {"guest": 0.42, "atom_that_it_replaces": 0.53, "nearest_neighbours": [{"element": "Sb", "count": 4, "mean_charge": -0.45, "in_the_perfect_crystal": -0.53}]}}}, "second_code": {"method": "Our DFT code repeated the stable states in r²SCAN+rVV10 as single points on VASP's structures and spins, with its own PAW files and its own energies of the elements. It then searched each for a lower electronic state, with the spin free and the atoms held. The structures, the band edges, any change in a larger supercell and any hydrogen-like estimate are taken from the first calculation, so those aren't checked.", "formation_energy_from_the_elements_in_mid_gap": {"VASP_eV": 0.37, "dft_eV": 0.36, "difference_as_percent": -3.8}, "search_by_charge": {"+1": "It found no state more than 0.05 eV lower."}}}, "HSE06": {"method": {"name": "HSE06 supercell at one k-point, with the atoms relaxed from where r²SCAN+rVV10 left them after a search in PBEsol, and corrected for its size, with r²SCAN+rVV10's changes of energy in a larger supercell of 128 atoms at four k-points", "program": "Our DFT code, after the semilocal runs in VASP 6.6.1, with our own scripts for the search, the relaxations and the size correction", "known_error": "As it's run here, 19 levels of single donors were 0.10 eV from measured ones on average, or 32% of their mean depth. It gave no value for 1 more, which may be the harder ones. For impurities of all sorts it missed our pass mark in Ge, since it lacked over a fifth of the levels and it often mistook the change from one guest to another: 30 levels were 24% of the gap off on average, and mostly too high. The tests of the method as it's run here weren't blind: the calculation, and our rules for which values count, were refined after results on those cases had been seen, though nothing was fitted to them. With an earlier build of VASP, no larger supercell and the atoms held, a blind test missed our pass mark on 20 donors, whose depths were 0.13 eV from measured ones on average (59% of the mean depth)."}, "values": {"host_band_gap_eV": 0.36, "stable_charges": [1, 0], "transition_levels": [{"charges": "+1/0", "rests_on": "a hydrogen-like model with r²SCAN's band mass", "above_valence_band_eV": 0.36, "below_conduction_band_eV": 0.0, "kind": "shallow donor"}]}}, "DD-RSH-CAM": {"method": {"name": "DD-RSH-CAM supercell at one k-point, with the atoms relaxed from where r²SCAN+rVV10 left them after a search in PBEsol, and corrected for its size, with r²SCAN+rVV10's changes of energy in a larger supercell of 128 atoms at four k-points", "program": "Our DFT code, after the semilocal runs in VASP 6.6.1, with our own scripts for the search, the relaxations and the size correction", "known_error": "As it's run here, 20 levels of single donors were 0.15 eV from measured ones on average, or 50% of their mean depth, and mostly too deep. For impurities of all sorts it missed our pass mark in Ge, since it lacked over a fifth of the levels and it often mistook the change from one guest to another: 30 levels were 23% of the gap off on average, and mostly too high. The tests of the method as it's run here weren't blind: the calculation, and our rules for which values count, were refined after results on those cases had been seen, though nothing was fitted to them. With an earlier build of VASP, no larger supercell and the atoms held, a blind test missed our pass mark on 17 donors, whose depths were 0.19 eV from measured ones on average (79% of the mean depth)."}, "values": {"host_band_gap_eV": 0.44, "stable_charges": [1, 0], "transition_levels": [{"charges": "+1/0", "rests_on": "a hydrogen-like model with r²SCAN's band mass", "above_valence_band_eV": 0.44, "below_conduction_band_eV": 0.0, "kind": "shallow donor"}]}}}, "agreement": "The functionals r²SCAN+rVV10, HSE06 and DD-RSH-CAM agree that this defect can turn positive (a donor level), and that it is stable at a charge of +1 and 0. A level counts here however deep it is, and needn't dope the crystal. The one level that can be compared is (+1/0): r²SCAN+rVV10, HSE06 and DD-RSH-CAM make it shallow by the same hydrogen-like model, and differ by under 1% of the gap. These results aren't independent: the hybrids start from r²SCAN+rVV10's structures and spins, or from each other's, and try no other charge, and r²SCAN+rVV10 takes HSE06's band edges.", "formation_energy_from_the_elements_in_mid_gap": {"about": "The guest comes from its element at 0 K, and any atom that it replaces returns to its own, so no compound limits their chemical potentials. The Fermi level is in the middle of HSE06's gap, and each method has its own lowest charge there. The elements have r²SCAN's structures and magnetic orders in each method, but for weak moments and moves worth under 0.05 eV, and any change that r²SCAN found in a larger supercell is added in each. Unless it's noted otherwise, the r²SCAN and rev-vdW-DF2 values are VASP's, shifted by our DFT code's difference from it on single points in r²SCAN. The HSE06 value comes from the same code and supercells as its levels, with no dispersion forces. The rev-vdW-DF2 value comes from single points in VASP on r²SCAN's structures and spins, at each charge within 0.5 eV of the lowest in r²SCAN. HSE06's and rev-vdW-DF2's formation energies haven't been checked against measurements.", "r²SCAN+rVV10": {"program": "VASP, shifted towards our DFT code", "charge": 1, "energy_eV": 0.36}, "HSE06": {"program": "our DFT code", "charge": 1, "energy_eV": 0.38, "by_charge_with_fermi_level_at_valence_band_top_eV": {"+1": 0.2}}, "rev-vdW-DF2": {"program": "VASP, shifted towards our DFT code", "charge": 1, "energy_eV": 0.17}, "agreement": {"on_the_sign": "they agree", "spread_eV": 0.21, "spread_as_percent_of_the_mean_size": 69}}, "explaining_quantities": {"about": "These are for the first supercell, and the charges that came out stable, except those whose energy is only an estimate. Each functional relaxes from the last one's structure, and stops once it's predicted to gain under 8 meV more (16 in r²SCAN, after its first step), so distances may be a few hundredths of an Å off its own minimum, or still the last one's. One k-point can split bonds that should be equal, by as much as 6% for a soft centre in a narrow gap, and so a splitting of that size doesn't show a real distortion. A guest's move off its site may be false too. Orbitals are Kohn–Sham ones at the supercell's one k-point, which misses the band edges, and count from that functional's own valence-band top with no correction for the cell's charge, so they aren't transition levels. The nearest atoms needn't all be bonded.", "host_band_edges_on_r²SCAN+rVV10's_structure_with_the_mean_potentials_aligned": {"r²SCAN+rVV10": {"valence_band_top_eV": 0.0, "conduction_band_bottom_eV": 0.11}, "HSE06": {"valence_band_top_eV": -0.2, "conduction_band_bottom_eV": 0.16}}, "host_static_permittivity_in_HSE06_principal_values": [16.0, 16.0, 16.0], "r²SCAN+rVV10": {"moments_and_shares": "within VASP's atomic spheres", "nearest_atoms_of_the_replaced_atom_Å": {"Sb": [2.82, 2.82, 2.82, 2.82]}, "by_charge": {"+1": {"no_atom_moved_in_this_functional": true, "nearest_atoms_Å": {"Sb": [2.84, 2.84, 2.85, 2.85]}, "guest_off_its_site_Å": 0.01, "largest_move_of_a_host_atom_Å": 0.05, "the_cell's_moment_μB": 0, "highest_filled_orbital": {"eV": -0.16, "percent_on_the_guest": 1}, "lowest_empty_orbital": {"eV": 0.91, "percent_on_the_guest": 20}}}}, "HSE06": {"moments_and_shares": "Hirshfeld's and Voronoi's, in our DFT code", "nearest_atoms_of_the_replaced_atom_Å": {"Sb": [2.82, 2.82, 2.82, 2.82]}, "by_charge": {"+1": {"no_atom_moved_in_this_functional": true, "nearest_atoms_Å": {"Sb": [2.84, 2.84, 2.85, 2.85]}, "guest_off_its_site_Å": 0.01, "largest_move_of_a_host_atom_Å": 0.05, "the_cell's_moment_μB": 0, "highest_filled_orbital": {"eV": -0.22, "percent_on_the_guest": 1}, "lowest_empty_orbital": {"eV": 1.26, "percent_on_the_guest": 13}}}}, "DD-RSH-CAM": {"moments_and_shares": "Hirshfeld's and Voronoi's, in our DFT code", "nearest_atoms_of_the_replaced_atom_Å": {"Sb": [2.82, 2.82, 2.82, 2.82]}, "by_charge": {"+1": {"no_atom_moved_in_this_functional": true, "nearest_atoms_Å": {"Sb": [2.84, 2.84, 2.85, 2.85]}, "guest_off_its_site_Å": 0.01, "largest_move_of_a_host_atom_Å": 0.05, "the_cell's_moment_μB": 0, "highest_filled_orbital": {"eV": -0.2, "percent_on_the_guest": 1}, "lowest_empty_orbital": {"eV": 1.27, "percent_on_the_guest": 13}}}}}, "structure": {"host": {"relaxed_in": "r²SCAN+rVV10", "relaxed_by": "our DFT code", "cell": {"a": 6.521}, "sites": [["In", "4a", 0, 0, 0], ["Sb", "4c", 0.25, 0.25, 0.25]], "starting_structure": "a measured one from the Crystallography Open Database"}, "defect_in_r²SCAN+rVV10": {"supercell_vectors_Å": [[9.781, 0.0, -9.781], [0.0, 9.781, -9.781], [9.781, 9.781, 0.0]], "the_16_nearest_atoms_from_the_guest_by_charge_Å": {"+1": [["Sb", -1.64, -1.65, 1.63], ["Sb", 1.64, -1.65, -1.64], ["Sb", 1.64, 1.64, 1.65], ["Sb", -1.65, 1.63, -1.65], ["In", 3.27, 3.27, -0.03], ["In", 0.03, 3.26, -3.27], ["In", -3.27, 0.02, 3.27], ["In", -3.27, 3.26, 0.02], ["In", -0.04, 3.27, 3.27], ["In", 3.27, 0.02, -3.27], ["In", -3.27, -3.28, -0.04], ["In", 3.27, -3.28, 0.04], ["In", 3.28, -0.04, 3.28], ["In", 0.03, -3.28, 3.28], ["In", -3.28, -0.05, -3.28], ["In", -0.02, -3.29, -3.27]]}}}, "notes": {"on all the methods": ["Charges from +1 to −1 were calculated, in a supercell of 54 atoms whose images lie 13.8 Å apart. There, at one mean-value k-point, away from Γ, VASP relaxed 15 defect structures with PBEsol, and then, with r²SCAN+rVV10, the best at each charge that the defect held. A relaxation stops, often at its first step in the second functional, once it is predicted to gain under 4 meV more in the first or 8 meV in the second (16 after its first step), and that gain is counted. One that runs out of steps may have up to 50 meV left. The size correction (after Kumagai and Oba) uses a static permittivity of 16.0, from our DFT code's perturbation theory with HSE06. That permittivity may not be converged. Of the structures in PBEsol, 4 began from random distortions, at a charge of +1. Where PBEsol left other forms near the best there, the lowest few were relaxed in r²SCAN+rVV10 too. That stage found no clearly lower state that is counted.", "At a charge of +1, it has 4 Sb at 2.85 Å, where In had 4 Sb at 2.82 Å.", "With so narrow a gap in r²SCAN the bands are far from parabolic, so the band mass is rough, and so is a shallow level's depth.", "Only the nearest neighbours are listed, so longer bonds may be left out.", "Every value leaves out spin–orbit coupling.", "The host was relaxed with its symmetry kept. On a coarser k-mesh that both codes took, VASP's gap with the supercell's PAW files differs from our DFT code's in HSE06 by +0.021 eV (+5.8%), and in DD-RSH-CAM by +0.098 eV (+22.5%). The conduction-band bottom is set by our DFT code's gap, so depths below it from VASP's cells would change by as much against VASP's own.", "DD-RSH-CAM's share of exact exchange comes from the electronic permittivity in HSE06, since r²SCAN nearly closes the gap, and wasn't made self-consistent. Fitted to the screening in the random-phase approximation on r²SCAN's bands, its inverse range is 1.12 Å⁻¹.", "Spin–orbit coupling closes the host's gap in r²SCAN, or nearly does, and may invert its bands, so that gap's change may understate how far the edges move.", "The search can still miss a lower structure. In 91 settled defects of a random sample, twelve further random starting structures at each charge that they held lowered the least energy at some Fermi level by over 0.1 eV in 11, in r²SCAN's first supercell. The median of those falls was 0.4 eV (17% of the gap), and the largest 1.9 eV. Counting unstable charges too, 27 of 424 states fell by over 0.1 eV. This record's values include no such further random structures.", "To scale any error here, 0.1 eV is 28% of this crystal's gap in HSE06. The tests and other runs of ours that the methods' notes cite mostly used earlier builds of the programs."], "on r²SCAN+rVV10": ["Aligned by the mean electrostatic potential, HSE06's valence-band top lies 0.20 eV below r²SCAN+rVV10's, and its conduction-band bottom 0.05 eV above r²SCAN+rVV10's, whose gap is 0.11 eV with the supercell's settings. Spin–orbit coupling is left out, and may narrow that gap by up to a few tenths of an eV. Unless it is said below, a deep level stays put while those edges move, so its depth changes by that edge's shift.", "With r²SCAN+rVV10, VASP also relaxed the states that are stable or nearly so in a larger supercell, of 128 atoms whose images lie 18.4 Å apart, and corrected them likewise. That changed their energies by −0.01 eV at +1. In that cell they and the perfect crystal were last relaxed with four k-points in place of one, which by itself changed their energies by up to 0.01 eV. The results include those changes, while the structures are the first cell's. Any other charge takes the change of the nearest one that was repeated. Counting from the valence-band top, the first cell alone gave (+1/0) shallow, under 0.01 eV from the conduction-band bottom by a hydrogen-like model.", "The level (+1/0) is shallow: no deeper state of its electron was found by a search that began in PBEsol, and a hydrogen-like model with a calculated band mass of 0.045 free-electron masses binds it by under 0.01 eV.", "With the Fermi level at the valence-band top, the formation energy is 1.79 eV at a charge of −1. By these runs that charge is never stable, and in a larger cell the defect may not keep it.", "With the Fermi level less than 0.22 eV above the valence-band top its energy is below zero, so it would form until it had pushed the Fermi level back.", "The chemical potentials rest on energies at 0 K in r²SCAN+rVV10, by our DFT code, of the elements, the host and any competing phases, each relaxed within its symmetry and searched for lower magnetic states in small cells. Those phases were picked from lists of known and predicted crystals by earlier calculations and learned potentials' estimates, so one may have been missed. Unmeasured cells that seem to be only the host with a little of the guest weren't counted.", "The potentials depend on a compound of which our lists have no measured structure. If it isn't really so stable, the defect would usually cost less."], "on HSE06": ["Our DFT code then relaxed the perfect cell and three of the defect's structures in HSE06, on the same lattice but without dispersion forces. The perfect cell's atoms hardly moved. The valence-band top is the perfect cell's highest level, moved by HSE06's step from its k-point to the true top, and the gap of 0.4 eV is HSE06's by our DFT code. Spin–orbit coupling is left out, and may narrow that gap by up to a few tenths of an eV.", "At each structure's end our DFT code searched for a lower electronic state, with the net spin free. The atoms were held in that search, so it can miss a state that is lower only once they have moved. For the states that count it found none more than 0.03 eV lower.", "With r²SCAN+rVV10, VASP also relaxed the states that are stable or nearly so in a larger supercell, of 128 atoms whose images lie 18.4 Å apart, and corrected them likewise. That changed their energies by −0.01 eV at +1. In that cell they and the perfect crystal were last relaxed with four k-points in place of one, which by itself changed their energies by up to 0.01 eV. HSE06 wasn't run in that cell, and its energies at those charges are given the same changes. Any other charge takes the change of the nearest one that was repeated.", "As the Fermi level rises through the gap, the defect's charge goes from +1 to 0. (+1/0) is shallow: no deeper state of its electron was found, and a hydrogen-like model with a calculated band mass of 0.045 free-electron masses binds it by under 0.01 eV. No negative state was found to be stable in the gap.", "Counting from the valence-band top, the study from r²SCAN+rVV10's energies, in the same gap, has (+1/0) shallow, under 0.01 eV from the conduction-band bottom by a hydrogen-like model.", "The defect's own relaxation in HSE06 gained 0.00 eV at +1, 0.01 eV at 0 and 0.01 eV at −1.", "A shallow level's depth isn't the hybrid's own, since the model takes the mass and permittivity that the study in r²SCAN used."], "on DD-RSH-CAM": ["Our DFT code then relaxed the perfect cell and three of the defect's structures in DD-RSH-CAM, on the same lattice but without dispersion forces. The perfect cell's atoms hardly moved. The valence-band top is the perfect cell's highest level, moved by DD-RSH-CAM's step from its k-point to the true top, and the gap of 0.4 eV is DD-RSH-CAM's by our DFT code. Spin–orbit coupling is left out, and may narrow that gap by up to a few tenths of an eV. DD-RSH-CAM's share of exact exchange falls from 100% at short range to 7% at long range, which is the inverse of the crystal's electronic permittivity, and is half way between at 0.4 Å.", "At each structure's end our DFT code searched for a lower electronic state, with the net spin free. The atoms were held in that search, so it can miss a state that is lower only once they have moved. For the states that count it found none more than 0.03 eV lower.", "With r²SCAN+rVV10, VASP also relaxed the states that are stable or nearly so in a larger supercell, of 128 atoms whose images lie 18.4 Å apart, and corrected them likewise. That changed their energies by −0.01 eV at +1. In that cell they and the perfect crystal were last relaxed with four k-points in place of one, which by itself changed their energies by up to 0.01 eV. DD-RSH-CAM wasn't run in that cell, and its energies at those charges are given the same changes. Any other charge takes the change of the nearest one that was repeated.", "As the Fermi level rises through the gap, the defect's charge goes from +1 to 0. (+1/0) is shallow: no deeper state of its electron was found, and a hydrogen-like model with a calculated band mass of 0.045 free-electron masses binds it by under 0.01 eV. No negative state was found to be stable in the gap.", "Counting from the valence-band top, the study from r²SCAN+rVV10's energies, in HSE06's gap of 0.4 eV, has (+1/0) shallow, under 0.01 eV from the conduction-band bottom by a hydrogen-like model.", "The defect's own relaxation in DD-RSH-CAM gained 0.00 eV at +1, 0.00 eV at 0 and 0.01 eV at −1.", "A shallow level's depth isn't the hybrid's own, since the model takes the mass and permittivity that the study in r²SCAN used."]}, "run_times": ["HSE06 single point, with a search for lower states, in our DFT code (54 atoms): 195 s on 8 vCPUs (AMD EPYC).", "HSE06 relaxation, with a search for lower states, in our DFT code, 4 runs (54 atoms): 96 to 659 s each on 8 vCPUs (AMD EPYC, Intel Xeon).", "HSE06 band edges of the host in our DFT code (2 atoms): 6 s on 16 vCPUs (AMD EPYC).", "DD-RSH-CAM single point, with a search for lower states, in our DFT code (54 atoms): 255 s on 8 vCPUs (AMD EPYC).", "DD-RSH-CAM relaxation, with a search for lower states, in our DFT code, 4 runs (54 atoms): 141 to 705 s each on 8 vCPUs (AMD EPYC, Intel Xeon).", "DD-RSH-CAM band edges of the host in our DFT code (2 atoms): 6 s on 16 vCPUs (AMD EPYC).", "HSE06 single point of a reference in our DFT code, 2 runs (1 to 2 atoms): 12 to 15 s each on 8 vCPUs (AMD EPYC).", "r²SCAN+rVV10 single point, with a search for lower states, in our DFT code, 2 runs (54 atoms): 39 to 46 s each on 8 vCPUs (AMD EPYC).", "r²SCAN+rVV10 single point of a reference in our DFT code, 2 runs (1 to 2 atoms): 3 to 7 s each on 8 vCPUs (AMD EPYC, Intel Xeon)."]}